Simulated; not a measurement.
{"material": "amorphous Ge₄₈S₄₇Se₅", "nominal_atomic_percent": {"Ge": 48.0, "S": 47.0, "Se": 5.0}, "how_its_cells_were_made": "A learned potential (a NEP) cooled 6 melts of about 100 atoms (starting temperature 1200 K) at 0.7 K/ps, under 0.3 GPa, and another, PET-MAD, annealed them. VASP, in r²SCAN+rVV10 without spin, then relaxed each glass's atoms and volume at 0 K. The melts were cooled under a load, which was chosen to bring six trial glasses near their measured densities. So fast a quench leaves more disorder than a real glass has, and the composition may really crystallise or unmix.", "cell": "Number 1 of 6. One cell's values scatter about the glass's.", "atoms_in_the_cell": {"Ge": 48, "S": 47, "Se": 5}, "structure": {"method": "A learned potential's quench, last relaxed in r²SCAN+rVV10 by our DFT code.", "cubic_cell_side_angstrom": 13.384, "positions_angstrom": {"Ge": [[6.58, 13.15, 5.88], [13.05, 0.23, 0.25], [12.59, 6.99, 3.67], [6.6, 4.36, 8.58], [7.84, 1.69, 12.48], [3.2, 4.85, 12.92], [5.57, 11.51, 9.05], [12.12, 10.03, 1.11], [6.05, 4.11, 2.32], [7.56, 4.11, 10.8], [3.21, 13.35, 10.16], [6.14, 9.71, 2.8], [8.45, 3.34, 6.33], [9.26, 5.63, 4.64], [11.61, 11.57, 10.83], [10.81, 11.77, 2.95], [5.13, 8.4, 10.03], [4.09, 10.77, 12.94], [11.02, 7.07, 1.68], [10.46, 12.94, 7.72], [0.27, 0.06, 3.61], [2.59, 2.67, 3.82], [6.58, 13.18, 1.42], [2.72, 10.25, 7.53], [10.22, 8.64, 9.28], [12.69, 5.12, 6.3], [9.32, 8.6, 2.72], [8.35, 4.32, 1.22], [5.18, 1.84, 1.82], [6.63, 7.61, 13.11], [2.75, 0.53, 6.54], [13.25, 13.04, 8.25], [9.04, 5.27, 12.39], [10.6, 1.75, 4.84], [8.4, 12.67, 3.06], [4.27, 5.16, 8.4], [2.76, 5.59, 10.45], [3.26, 2.5, 0.37], [7.71, 10.83, 10.36], [0.94, 8.54, 8.92], [1.02, 8.62, 3.26], [8.66, 9.87, 6.68], [12.22, 6.46, 12.8], [12.89, 6.89, 10.36], [2.25, 0.77, 12.33], [2.83, 6.85, 5.78], [3.62, 4.63, 4.94], [1.66, 8.23, 0.89]], "S": [[8.89, 2.25, 10.64], [5.01, 11.55, 1.69], [0.64, 4.87, 10.21], [11.49, 12.06, 13.08], [4.53, 7.11, 7.28], [11.13, 4.47, 12.42], [10.23, 4.98, 2.44], [0.22, 5.06, 4.13], [8.12, 12.17, 7.47], [0.16, 1.58, 11.94], [6.76, 2.39, 7.59], [0.36, 9.35, 12.9], [5.77, 6.49, 11.11], [8.98, 7.44, 12.52], [1.05, 1.88, 5.3], [2.91, 8.73, 4.53], [10.27, 13.11, 10.09], [8.9, 2.11, 1.02], [12.15, 1.11, 2.04], [8.08, 9.91, 1.39], [8.24, 1.1, 4.45], [7.88, 7.33, 3.81], [4.2, 1.12, 3.73], [7.19, 12.97, 12.64], [3.25, 3.74, 7.0], [5.27, 0.38, 9.54], [1.58, 2.77, 1.86], [10.81, 9.52, 11.25], [3.3, 11.09, 9.82], [0.96, 6.91, 7.03], [7.97, 8.81, 9.06], [2.64, 7.84, 10.5], [10.41, 9.84, 4.24], [1.67, 12.61, 0.45], [7.14, 11.29, 4.36], [6.11, 9.74, 11.95], [6.11, 3.14, 12.31], [0.26, 11.55, 10.02], [11.22, 6.93, 5.49], [1.3, 11.94, 6.64], [5.86, 4.66, 4.51], [3.79, 8.63, 0.48], [10.93, 9.9, 7.64], [10.89, 6.49, 9.31], [10.4, 1.91, 7.19], [11.65, 12.92, 4.87], [0.32, 10.69, 2.82]], "Se": [[4.47, 5.71, 1.45], [8.2, 5.65, 7.42], [5.02, 10.84, 6.82], [1.79, 1.33, 8.79], [1.08, 5.84, 0.55]]}}, "density": {"method": "The volume that VASP's r²SCAN+rVV10 gave after the learned potential's quench.", "known_error": "It was about 4% under the measured density in 32 chalcogenide glasses and films.", "g_per_cm3": 3.73}, "thermal_conductivity": {"method": "Calculated by the harmonic theory of Allen and Feldman, in r²SCAN+rVV10 without spin, by our plane-wave PAW DFT code. That relaxed the cell's atoms again at its volume, to 0.003 eV/Å, and found its force constants by perturbation theory, at 300 eV and Γ. They were interpolated to 4×4×4 wavevectors, with the long-ranged forces of the Born charges. A mode's diffusivity sums its couplings to the others by the heat flux, and we gave that sum's delta function a Gaussian's standard deviation of 0.55 meV, which is four spacings of the lower half of the modes. The modes have Bose–Einstein statistics, and the structure is frozen at every temperature. Anharmonicity, the long free paths of sound waves, any electrons' heat and a film's interfaces are left out.", "known_error": "It usually reads low, and it failed its check on changes. For about 35 chalcogenide glasses and films at room temperature, it gave a median of about 0.75 of the measured value, and 0.6 to 1.15 for eight in ten. Most bulk selenides read about 0.7, as did Ge₂Sb₂Te₅, the best-measured film, while one laboratory's films and two Te-rich glasses mostly read high. It followed the changes among bulk Ge–Ga–Se glasses, but among like tellurides it did worse than assuming none. Other temperatures are unchecked, and many such glasses soften or crystallise below 600 K.", "at_300_k_w_per_m_k": 0.262, "along_x_y_and_z_at_300_k_w_per_m_k": [0.279, 0.235, 0.273], "by_temperature_w_per_m_k": {"100 K": 0.215, "150 K": 0.24, "200 K": 0.252, "250 K": 0.259, "300 K": 0.262, "400 K": 0.266, "500 K": 0.268, "600 K": 0.269}}, "dielectric_response": {"method": "Perturbation theory in r²SCAN+rVV10 by our DFT code, on one shifted k-point, with the ions' part from the harmonic modes at Γ. One soft mode can dominate that part in a cell.", "known_error": "These weren't checked against measurements, and defect levels in a quenched cell's gap can inflate them. In 99 chalcogenide cells the electronic constant was a median 6% above that of a method in VASP, and the static one 9%. In this cell, the program warned that the k-points may be too few for this response.", "electronic_dielectric_constant": 9.67, "static_dielectric_constant": 18.9, "mean_born_charges_e": {"Ge": 2.27, "S": -2.09, "Se": -2.12}}, "run_times": ["r²SCAN+rVV10 relaxation, perturbation theory with a field and Allen–Feldman sums in our DFT code (100 atoms): 518 s on 16 vCPUs (AMD EPYC)."]}